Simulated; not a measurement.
{"material": "TiSi₂ on GaN(000-1)", "family": "contacts to nitride semiconductors", "design": {"semiconductor": "GaN", "face": "(000-1)", "contact": "TiSi2"}, "name": "TiSi₂ on GaN(000-1)", "semiconductor": "GaN", "semiconductor_face": "(000-1)", "contact": "TiSi2", "contact_structure": "C54", "contact_space_group": "Fddd", "spin": "none, so any magnetic order is left out", "terminating_element": null, "segregated_element": null, "method": "Periodic cells of alternating semiconductor and contact, each with two interfaces and its own orientation of the contact, which takes the strain. The learned potential PET-MAD chose each cell's endings and arrangement. Our DFT code then relaxed all but the semiconductor's middle in r²SCAN (PAW, 480 eV). A barrier joins r²SCAN's Fermi level to the bulk's HSE06 band edges through the electrostatic potential in that middle, with spin–orbit coupling in the valence edge. It is the named face's, and the interface energy is the mean of that face's and the opposite one's. The interface energy is against the bulk semiconductor and the strained contact, whose strain energy is the learned potential's, at the chemical potentials given, which are in the middle of any range that is left free, and against the pure element for any added atoms. That with no reservoir has each cell at the potentials that favour it least, of those that the two crystals allow. A relaxation has settled once its forces are under 0.12 eV/Å and the next step promises under 0.03 eV, or once they are under 0.35 eV/Å and two steps have gained under 0.03 eV.", "check_against_measurements": {"summary": "This method failed its comparison with measurements on such contacts. Against published electron barriers of 13 contacts on GaN and AlN, it was 1.16 eV off (root mean square), though studies of n-type and p-type layers differ by more than that among themselves. Within one study, the difference between two contacts was 1.00 eV off, which is worse than the 0.42 eV of predicting none. AlGaN₂, BN, most compounds and interface energies are unchecked. That comparison came before the search was made to favour stoichiometric faces, and a rerun of most of its cases was still worse than predicting none. The calculated gaps of GaN and AlN are 3.15 and 5.61 eV, against a measured 3.43 (Liu et al., MRS Proceedings) and 6.02 (Physical Review B 82, 075208, 2010). So these values are this method's, and aren't known to be a real contact's.", "properties": {}}, "notes": ["on this polar face the barrier is rough, as the potential's slope in the semiconductor's middle is followed in a straight line to the face", "every interface is clean and at 0 K; the search lets the outer 3 to 4 Å of each crystal mix, which for a reactive metal can take up most or all of the contact, as that may be only 11 Å thick", "the search is short and can miss the lowest arrangement, and the barriers have no image lowering or band bending", "the k-mesh is shifted to leave out the zone's centre, so states at a band's very edge aren't sampled; a negative barrier means that the Fermi level lies in the band, and its size is rough", "VASP supplied the band edges' small steps from the k-mesh to the true extrema, and the spin–orbit shift", "in choosing the cells, any more or less N than a stoichiometric face has was priced at whichever end of the semiconductor's range of chemical potentials favours it least", "the search could add or remove outer atoms, so the element that meets the contact needn't be the one that usually ends this face"], "caution": "Some of these results are doubtful; see the notes after them.", "electron_barrier_eV": 0.52, "hole_barrier_eV": 2.64, "hse06_band_gap_eV": 3.15, "interface_energy_J_per_m2": 1.36, "interface_energy_with_no_reservoir_J_per_m2": 1.85, "values_are": "means over the cells", "cells_without_a_result": 0, "barrier_standard_error_eV": 0.19, "barrier_standard_error_is": "from the 0.27 eV by which such a contact's cells usually scatter", "chemical_potentials_against_the_elements_eV": {"Ga": -0.65, "N": -0.65, "Ti": -0.79, "Si": -0.4}, "cells": [{"contact_face": "(001)", "contact_strains_percent": [2.5, 1.9], "area_angstrom2": 61.6, "formula": "Ga56N63Si40Ti20", "electron_barrier_eV": 0.41, "hole_barrier_eV": 2.74, "interface_energy_J_per_m2": 0.86, "rough_electron_barrier_at_the_opposite_face_eV": 0.37, "k_mesh": [4, 4, 1], "largest_force_eV_per_angstrom": 0.04, "relaxation_settled": true, "thickest_mixed_layer_angstrom": 0.9, "contact_atoms": 60, "contact_atoms_over_3.6_angstrom_from_the_semiconductors": 34, "structure_from_the_learned_potential": {"lattice_angstrom": [[6.377, 5.523, 0.0], [-7.971, 2.761, 0.0], [-2.743, -2.537, 36.12]], "species": ["Ti", "Si", "Ti", "Si", "Si", "Si", "Si", "Si", "Ti", "Si", "Si", "Si", "Si", "N", "Ti", "Si", "Ti", "Ti", "N", "N", "N", "N", "N", "N", "Ga", "Ga", "Ga", "Ga", "Ga", "N", "Ga", "N", "N", "Ga", "N", "N", "N", "Ga", "Ga", "Ga", "Ga", "Ga", "Ga", "Ga", "N", "N", "N", "N", "N", "N", "N", "Ga", "Ga", "Ga", "Ga", "Ga", "Ga", "Ga", "N", "N", "N", "N", "N", "N", "N", "Ga", "Ga", "Ga", "Ga", "Ga", "Ga", "Ga", "N", "N", "N", "N", "N", "N", "N", "Ga", "Ga", "Ga", "Ga", "Ga", "Ga", "Ga", "N", "N", "N", "N", "N", "N", "N", "Ga", "Ga", "Ga", "Ga", "Ga", "Ga", "Ga", "N", "N", "N", "N", "N", "N", "N", "Ga", "Ga", "Ga", "Ga", "Ga", "Ga", "Ga", "N", "N", "N", "N", "N", "N", "N", "Ga", "Ga", "Ga", "Ga", "Ga", "Ga", "Ga", "N", "N", "N", "N", "N", "N", "N", "Si", "Si", "Si", "Si", "Ti", "Si", "Ti", "N", "Ti", "Ti", "Si", "Ti", "Si", "Si", "Si", "Si", "Si", "Si", "Si", "Si", "Ti", "Ti", "Ti", "Si", "Si", "Si", "Ti", "Ti", "Ti", "Si", "Si", "Si", "Si", "Si", "Si", "Si", "Si", "Si", "Ti", "Ti", "Ti", "Si", "Si", "Si"], "cartesian_positions_angstrom": [[0.593, 5.723, -13.05], [1.078, 2.902, -13.145], [-4.191, 4.748, -13.063], [3.199, 4.658, -13.068], [-2.175, 6.653, -13.017], [-6.346, 2.976, -13.069], [-3.682, 2.058, -12.941], [-1.466, 3.907, -12.955], [-1.075, 1.052, -12.951], [1.594, 6.565, -10.676], [-4.804, 3.407, -10.946], [-0.503, 5.106, -10.909], [3.583, 5.362, -10.864], [-1.356, 0.742, -10.358], [1.624, 2.968, -10.748], [-3.266, 5.494, -10.699], [-1.937, 2.696, -10.803], [-1.176, 8.028, -10.854], [-1.695, 6.151, -10.057], [-0.161, 3.63, -10.03], [-6.286, 3.908, -10.016], [3.422, 3.796, -10.004], [-3.366, 3.897, -9.918], [-1.578, 8.26, -7.55], [-1.599, 6.377, -8.073], [-6.346, 3.709, -8.067], [-0.021, 3.679, -8.074], [-3.232, 3.688, -7.998], [3.226, 3.716, -8.028], [-1.609, 2.722, -7.517], [-1.561, 0.893, -8.147], [1.604, 2.793, -7.481], [0.005, 5.507, -7.462], [1.568, 6.442, -8.159], [3.203, 5.566, -7.506], [-4.807, 2.738, -7.443], [-3.191, 5.523, -7.4], [-4.792, 2.75, -5.482], [-3.185, 5.526, -5.456], [-1.595, 2.747, -5.506], [0.007, 5.519, -5.493], [0.004, -0.006, -5.522], [1.596, 2.771, -5.496], [3.192, 5.538, -5.511], [-6.384, 3.685, -4.895], [3.185, 3.695, -4.886], [-3.188, 3.67, -4.887], [-1.583, 6.448, -4.883], [-1.584, 0.912, -4.896], [-0.008, 3.676, -4.893], [1.597, 6.436, -4.88], [-6.377, 3.682, -2.917], [3.188, 3.682, -2.917], [-3.188, 3.682, -2.917], [-1.594, 6.443, -2.917], [-1.594, 0.92, -2.917], [0.0, 3.682, -2.917], [1.594, 6.443, -2.917], [-4.783, 2.761, -2.277], [-3.188, 5.522, -2.277], [-1.594, 2.761, -2.277], [0.0, 5.522, -2.277], [0.0, 0.0, -2.277], [1.594, 2.761, -2.277], [3.188, 5.522, -2.277], [-4.783, 2.761, -0.32], [-3.188, 5.522, -0.32], [-1.594, 2.761, -0.32], [0.0, 5.522, -0.32], [0.0, 0.0, -0.32], [1.594, 2.761, -0.32], [3.188, 5.522, -0.32], [-6.377, 3.682, 0.32], [3.188, 3.682, 0.32], [-3.188, 3.682, 0.32], [-1.594, 6.443, 0.32], [-1.594, 0.92, 0.32], [0.0, 3.682, 0.32], [1.594, 6.443, 0.32], [-6.377, 3.682, 2.277], [3.188, 3.682, 2.277], [-3.188, 3.682, 2.277], [-1.594, 6.443, 2.277], [-1.594, 0.92, 2.277], [0.0, 3.682, 2.277], [1.594, 6.443, 2.277], [-4.783, 2.761, 2.917], [-3.188, 5.522, 2.917], [-1.594, 2.761, 2.917], [0.0, 5.522, 2.917], [0.0, 0.0, 2.917], [1.594, 2.761, 2.917], [3.188, 5.522, 2.917], [-4.783, 2.759, 4.855], [-3.188, 5.528, 4.861], [-1.596, 2.762, 4.858], [0.004, 5.526, 4.859], [-0.001, 0.004, 4.858], [1.596, 2.765, 4.861], [3.191, 5.529, 4.854], [-6.375, 3.68, 5.512], [3.188, 3.695, 5.516], [-3.194, 3.681, 5.508], [-1.59, 6.448, 5.51], [-1.597, 0.92, 5.527], [-0.004, 3.684, 5.509], [1.601, 6.443, 5.526], [-3.203, 3.675, 7.438], [-6.373, 3.672, 7.444], [-1.585, 6.455, 7.442], [-0.007, 3.688, 7.442], [3.188, 3.712, 7.45], [-1.604, 0.923, 7.465], [1.611, 6.442, 7.464], [-3.192, 5.524, 8.056], [1.599, 2.758, 8.065], [-1.607, 2.767, 8.103], [0.01, 5.532, 8.102], [-0.005, 0.013, 8.12], [-4.786, 2.75, 8.139], [3.194, 5.539, 8.201], [-3.186, 5.534, 9.96], [1.584, 2.752, 9.971], [-1.595, 2.79, 10.027], [-0.003, 5.521, 10.028], [-1.589, 8.273, 10.052], [-4.791, 2.722, 10.085], [3.196, 5.556, 10.18], [0.011, 3.679, 10.632], [-1.617, 6.435, 10.644], [3.189, 3.667, 10.67], [-3.209, 3.681, 10.685], [-6.365, 3.664, 10.716], [-1.555, 0.982, 10.815], [1.567, 6.44, 10.864], [3.178, 3.218, 12.422], [-3.196, 4.11, 12.435], [-6.327, 4.096, 12.501], [-1.008, 1.361, 12.495], [0.302, 3.603, 12.634], [1.044, 6.165, 12.628], [-1.656, 6.2, 12.652], [5.761, 5.322, 13.268], [-2.081, 3.085, 14.496], [-0.478, 7.853, 14.555], [2.184, 6.908, 14.569], [2.444, 4.22, 14.67], [4.573, 5.825, 14.606], [-4.706, 3.831, 14.654], [-0.24, 5.099, 14.681], [-2.893, 5.755, 14.785], [0.576, 2.315, 14.8], [3.677, 4.935, 16.805], [-5.854, 3.138, 16.784], [-1.133, 4.068, 16.738], [1.032, 5.937, 16.747], [-0.609, 1.294, 16.74], [-3.823, 4.965, 16.839], [-1.686, 6.85, 16.728], [-3.234, 2.286, 16.76], [1.521, 3.194, 16.825], [3.402, 6.372, 18.882], [1.814, 1.772, 18.893], [-1.393, 5.453, 18.879], [0.71, 7.303, 18.886], [-0.87, 2.71, 18.856], [3.873, 3.622, 18.899], [6.108, 5.436, 18.832], [-3.46, 3.575, 18.91], [1.287, 4.548, 18.9], [-1.87, 1.776, 20.958], [2.884, 2.696, 21.024], [-0.245, 6.338, 20.985], [-4.561, 2.678, 21.018], [0.192, 3.611, 21.016], [5.009, 4.532, 20.928], [0.713, 0.813, 20.948], [-2.502, 4.562, 20.996], [2.308, 5.443, 21.008]]}, "structure_relaxed_in_r2scan": {"lattice_angstrom": [[6.377, 5.523, 0.0], [-7.971, 2.761, 0.0], [-2.78, -2.484, 36.204]], "species": ["Ti", "Si", "Ti", "Si", "Si", "Si", "Si", "Si", "Ti", "Si", "Si", "Si", "Si", "N", "Ti", "Si", "Ti", "Ti", "N", "N", "N", "N", "N", "N", "Ga", "Ga", "Ga", "Ga", "Ga", "N", "Ga", "N", "N", "Ga", "N", "N", "N", "Ga", "Ga", "Ga", "Ga", "Ga", "Ga", "Ga", "N", "N", "N", "N", "N", "N", "N", "Ga", "Ga", "Ga", "Ga", "Ga", "Ga", "Ga", "N", "N", "N", "N", "N", "N", "N", "Ga", "Ga", "Ga", "Ga", "Ga", "Ga", "Ga", "N", "N", "N", "N", "N", "N", "N", "Ga", "Ga", "Ga", "Ga", "Ga", "Ga", "Ga", "N", "N", "N", "N", "N", "N", "N", "Ga", "Ga", "Ga", "Ga", "Ga", "Ga", "Ga", "N", "N", "N", "N", "N", "N", "N", "Ga", "Ga", "Ga", "Ga", "Ga", "Ga", "Ga", "N", "N", "N", "N", "N", "N", "N", "Ga", "Ga", "Ga", "Ga", "Ga", "Ga", "Ga", "N", "N", "N", "N", "N", "N", "N", "Si", "Si", "Si", "Si", "Ti", "Si", "Ti", "N", "Ti", "Ti", "Si", "Ti", "Si", "Si", "Si", "Si", "Si", "Si", "Si", "Si", "Ti", "Ti", "Ti", "Si", "Si", "Si", "Ti", "Ti", "Ti", "Si", "Si", "Si", "Si", "Si", "Si", "Si", "Si", "Si", "Ti", "Ti", "Ti", "Si", "Si", "Si"], "cartesian_positions_angstrom": [[0.597, 5.701, -13.054], [1.058, 2.876, -13.139], [-4.159, 4.726, -13.052], [3.245, 4.64, -13.06], [-2.125, 6.61, -13.013], [-6.303, 2.966, -13.064], [-3.645, 2.015, -12.972], [-1.436, 3.88, -12.976], [-1.057, 1.021, -13.01], [1.564, 6.587, -10.711], [-4.849, 3.45, -10.922], [-0.518, 5.091, -10.929], [3.615, 5.389, -10.863], [-1.379, 0.75, -10.234], [1.629, 3.034, -10.782], [-3.274, 5.478, -10.71], [-1.997, 2.66, -10.843], [-1.12, 8.0, -10.892], [-1.7, 6.122, -10.043], [-0.196, 3.622, -10.038], [-6.313, 3.96, -10.016], [3.452, 3.824, -9.993], [-3.385, 3.883, -9.9], [-1.577, 8.259, -7.52], [-1.597, 6.378, -8.089], [-6.357, 3.715, -8.091], [-0.029, 3.678, -8.102], [-3.228, 3.686, -8.001], [3.229, 3.725, -8.045], [-1.607, 2.728, -7.482], [-1.558, 0.898, -8.187], [1.603, 2.801, -7.47], [0.003, 5.504, -7.452], [1.566, 6.441, -8.205], [3.2, 5.57, -7.485], [-4.812, 2.742, -7.44], [-3.191, 5.528, -7.387], [-4.797, 2.749, -5.499], [-3.187, 5.528, -5.462], [-1.595, 2.745, -5.514], [0.006, 5.519, -5.508], [0.002, -0.005, -5.534], [1.595, 2.775, -5.508], [3.19, 5.544, -5.526], [-6.386, 3.689, -4.879], [3.184, 3.699, -4.868], [-3.19, 3.671, -4.869], [-1.584, 6.449, -4.865], [-1.585, 0.913, -4.876], [-0.008, 3.678, -4.873], [1.595, 6.438, -4.864], [-6.377, 3.682, -2.917], [3.188, 3.682, -2.917], [-3.188, 3.682, -2.917], [-1.594, 6.443, -2.917], [-1.594, 0.92, -2.917], [0.0, 3.682, -2.917], [1.594, 6.443, -2.917], [-4.783, 2.761, -2.277], [-3.188, 5.522, -2.277], [-1.594, 2.761, -2.277], [0.0, 5.522, -2.277], [0.0, 0.0, -2.277], [1.594, 2.761, -2.277], [3.188, 5.522, -2.277], [-4.783, 2.761, -0.32], [-3.188, 5.522, -0.32], [-1.594, 2.761, -0.32], [0.0, 5.522, -0.32], [0.0, 0.0, -0.32], [1.594, 2.761, -0.32], [3.188, 5.522, -0.32], [-6.377, 3.682, 0.32], [3.188, 3.682, 0.32], [-3.188, 3.682, 0.32], [-1.594, 6.443, 0.32], [-1.594, 0.92, 0.32], [0.0, 3.682, 0.32], [1.594, 6.443, 0.32], [-6.377, 3.682, 2.277], [3.188, 3.682, 2.277], [-3.188, 3.682, 2.277], [-1.594, 6.443, 2.277], [-1.594, 0.92, 2.277], [0.0, 3.682, 2.277], [1.594, 6.443, 2.277], [-4.783, 2.761, 2.917], [-3.188, 5.522, 2.917], [-1.594, 2.761, 2.917], [0.0, 5.522, 2.917], [0.0, 0.0, 2.917], [1.594, 2.761, 2.917], [3.188, 5.522, 2.917], [-4.783, 2.753, 4.867], [-3.189, 5.523, 4.873], [-1.597, 2.757, 4.871], [0.004, 5.521, 4.872], [-0.002, -0.001, 4.87], [1.594, 2.76, 4.874], [3.19, 5.524, 4.865], [-6.375, 3.674, 5.503], [3.188, 3.691, 5.506], [-3.194, 3.677, 5.5], [-1.591, 6.444, 5.5], [-1.598, 0.916, 5.519], [-0.005, 3.68, 5.502], [1.602, 6.438, 5.518], [-3.202, 3.667, 7.45], [-6.372, 3.665, 7.454], [-1.583, 6.445, 7.452], [-0.008, 3.684, 7.455], [3.191, 3.704, 7.459], [-1.606, 0.914, 7.477], [1.61, 6.431, 7.478], [-3.191, 5.517, 8.042], [1.601, 2.754, 8.041], [-1.606, 2.758, 8.091], [0.009, 5.527, 8.085], [-0.005, 0.004, 8.101], [-4.784, 2.743, 8.122], [3.194, 5.526, 8.193], [-3.18, 5.535, 9.972], [1.58, 2.754, 9.968], [-1.582, 2.78, 10.039], [-0.01, 5.51, 10.058], [-1.586, 8.251, 10.053], [-4.782, 2.717, 10.088], [3.195, 5.538, 10.205], [0.019, 3.673, 10.59], [-1.619, 6.426, 10.63], [3.191, 3.65, 10.67], [-3.202, 3.683, 10.657], [-6.363, 3.665, 10.66], [-1.548, 0.96, 10.805], [1.578, 6.436, 10.839], [3.125, 3.169, 12.442], [-3.17, 4.121, 12.431], [-6.38, 4.068, 12.465], [-0.991, 1.347, 12.498], [0.275, 3.602, 12.673], [1.006, 6.14, 12.63], [-1.629, 6.206, 12.701], [5.693, 5.323, 13.319], [-2.069, 3.111, 14.496], [-0.448, 7.886, 14.528], [2.153, 6.897, 14.585], [2.42, 4.263, 14.661], [4.573, 5.9, 14.649], [-4.675, 3.802, 14.63], [-0.212, 5.116, 14.702], [-3.023, 5.738, 14.709], [0.54, 2.358, 14.823], [3.678, 4.964, 16.804], [-5.828, 3.166, 16.791], [-1.155, 4.104, 16.745], [1.037, 5.966, 16.795], [-0.597, 1.319, 16.784], [-3.822, 4.982, 16.879], [-1.694, 6.852, 16.723], [-3.267, 2.295, 16.77], [1.544, 3.197, 16.842], [3.408, 6.389, 18.908], [1.832, 1.785, 18.922], [-1.388, 5.48, 18.895], [0.702, 7.325, 18.93], [-0.865, 2.72, 18.901], [3.897, 3.642, 18.938], [6.121, 5.439, 18.872], [-3.44, 3.6, 18.954], [1.282, 4.564, 18.928], [-1.882, 1.804, 21.021], [2.895, 2.713, 21.073], [-0.255, 6.35, 21.05], [-4.558, 2.71, 21.069], [0.21, 3.622, 21.071], [5.003, 4.563, 20.997], [0.721, 0.841, 21.003], [-2.481, 4.588, 21.051], [2.323, 5.463, 21.053]]}}, {"contact_face": "(010)", "contact_strains_percent": [1.9, -1.0], "area_angstrom2": 61.6, "formula": "Ga62N63Si32Ti19", "electron_barrier_eV": 0.62, "hole_barrier_eV": 2.53, "interface_energy_J_per_m2": 1.86, "rough_electron_barrier_at_the_opposite_face_eV": 0.79, "k_mesh": [4, 4, 1], "largest_force_eV_per_angstrom": 0.063, "relaxation_settled": true, "thickest_mixed_layer_angstrom": 0.7, "contact_atoms": 51, "contact_atoms_over_3.6_angstrom_from_the_semiconductors": 31, "structure_from_the_learned_potential": {"lattice_angstrom": [[6.377, 5.523, 0.0], [-7.971, 2.761, 0.0], [-3.547, -2.503, 35.586]], "species": ["Si", "Si", "Si", "Ti", "Ti", "Ti", "Si", "Si", "Si", "Si", "Si", "Si", "Ti", "Ti", "Ti", "Ga", "N", "Ga", "N", "N", "Ga", "Ga", "Ga", "N", "N", "N", "N", "Ga", "Ga", "Ga", "Ga", "N", "Ga", "Ga", "N", "N", "N", "N", "N", "N", "Ga", "Ga", "Ga", "Ga", "Ga", "Ga", "Ga", "Ga", "Ga", "Ga", "N", "N", "N", "N", "N", "N", "N", "Ga", "Ga", "Ga", "Ga", "Ga", "Ga", "Ga", "N", "N", "N", "N", "N", "N", "N", "Ga", "Ga", "Ga", "Ga", "Ga", "Ga", "Ga", "N", "N", "N", "N", "N", "N", "N", "Ga", "Ga", "Ga", "Ga", "Ga", "Ga", "Ga", "N", "N", "N", "N", "N", "N", "N", "Ga", "Ga", "Ga", "Ga", "Ga", "Ga", "Ga", "N", "N", "N", "N", "N", "N", "N", "Ga", "Ga", "Ga", "Ga", "Ga", "Ga", "Ga", "N", "N", "N", "N", "N", "N", "N", "Ga", "Ga", "Ga", "Ga", "Ga", "Ti", "Ga", "N", "N", "N", "N", "N", "N", "N", "Si", "Si", "Ti", "Ti", "Ti", "Si", "Si", "Si", "Si", "Si", "Si", "Ti", "Ti", "Ti", "Si", "Si", "Si", "Si", "Si", "Si", "Ti", "Ti", "Ti", "Si", "Si", "Si", "Si", "Si", "Si", "Ti", "Ti", "Ti", "Si", "Si", "Si"], "cartesian_positions_angstrom": [[-2.848, 1.57, -15.409], [-1.264, 6.127, -15.374], [1.963, 2.467, -15.55], [1.129, 6.612, -14.602], [-0.44, 2.063, -14.636], [-3.632, 5.657, -14.473], [5.093, 5.272, -13.995], [0.342, 4.465, -13.27], [-6.987, 2.945, -13.291], [-4.458, 3.241, -13.343], [-1.989, 3.82, -13.185], [2.785, 4.838, -13.235], [-2.744, 1.536, -12.75], [-1.416, 6.222, -12.667], [1.994, 2.459, -13.033], [-7.884, 2.826, -10.837], [-1.576, 0.943, -10.237], [-3.305, 5.45, -10.848], [-1.586, 6.416, -10.319], [-6.342, 3.648, -10.01], [-4.744, 2.774, -10.738], [-1.608, 2.893, -10.687], [3.173, 5.416, -10.71], [1.627, 6.444, -10.068], [-0.032, 3.672, -9.922], [-3.213, 3.708, -9.984], [3.212, 3.656, -9.973], [0.134, 5.414, -10.724], [1.553, 2.772, -10.491], [-3.2, 3.687, -8.055], [1.602, 6.451, -8.092], [-0.012, 5.548, -7.488], [3.208, 3.672, -8.028], [-0.016, 3.68, -7.995], [1.599, 2.751, -7.44], [-4.783, 2.752, -7.44], [-0.022, -0.022, -7.533], [3.199, 5.531, -7.484], [-1.612, 2.737, -7.455], [-3.155, 5.529, -7.463], [-1.598, 0.928, -8.153], [-1.598, 6.43, -8.191], [-6.37, 3.662, -8.057], [-4.783, 2.759, -5.486], [-3.172, 5.525, -5.496], [-1.6, 2.749, -5.491], [-0.004, 5.536, -5.506], [-0.01, -0.008, -5.529], [1.596, 2.757, -5.481], [3.193, 5.527, -5.507], [-6.39, 3.672, -4.884], [3.195, 3.682, -4.884], [-3.188, 3.683, -4.876], [-1.591, 6.449, -4.877], [-1.591, 0.912, -4.88], [-0.004, 3.688, -4.888], [1.596, 6.436, -4.88], [-6.377, 3.682, -2.917], [3.188, 3.682, -2.917], [-3.188, 3.682, -2.917], [-1.594, 6.443, -2.917], [-1.594, 0.92, -2.917], [0.0, 3.682, -2.917], [1.594, 6.443, -2.917], [-4.783, 2.761, -2.277], [-3.188, 5.522, -2.277], [-1.594, 2.761, -2.277], [0.0, 5.522, -2.277], [0.0, 0.0, -2.277], [1.594, 2.761, -2.277], [3.188, 5.522, -2.277], [-4.783, 2.761, -0.32], [-3.188, 5.522, -0.32], [-1.594, 2.761, -0.32], [0.0, 5.522, -0.32], [0.0, 0.0, -0.32], [1.594, 2.761, -0.32], [3.188, 5.522, -0.32], [-6.377, 3.682, 0.32], [3.188, 3.682, 0.32], [-3.188, 3.682, 0.32], [-1.594, 6.443, 0.32], [-1.594, 0.92, 0.32], [0.0, 3.682, 0.32], [1.594, 6.443, 0.32], [-6.377, 3.682, 2.277], [3.188, 3.682, 2.277], [-3.188, 3.682, 2.277], [-1.594, 6.443, 2.277], [-1.594, 0.92, 2.277], [0.0, 3.682, 2.277], [1.594, 6.443, 2.277], [-4.783, 2.761, 2.917], [-3.188, 5.522, 2.917], [-1.594, 2.761, 2.917], [0.0, 5.522, 2.917], [0.0, 0.0, 2.917], [1.594, 2.761, 2.917], [3.188, 5.522, 2.917], [-4.783, 2.767, 4.854], [-3.188, 5.524, 4.86], [-1.594, 2.773, 4.862], [0.001, 5.526, 4.86], [0.009, -0.002, 4.862], [1.594, 2.756, 4.858], [3.184, 5.528, 4.858], [-6.368, 3.679, 5.529], [3.187, 3.68, 5.502], [-3.2, 3.687, 5.528], [-1.597, 6.438, 5.524], [-1.59, 0.925, 5.484], [0.008, 3.685, 5.513], [1.589, 6.456, 5.514], [-1.584, 0.929, 7.406], [3.173, 3.678, 7.429], [0.024, 3.695, 7.452], [1.577, 6.471, 7.453], [-3.228, 3.682, 7.468], [-6.346, 3.67, 7.475], [-1.59, 6.432, 7.466], [3.188, 5.53, 8.018], [-1.603, 2.782, 8.036], [-7.968, 2.768, 8.068], [0.008, 5.527, 8.123], [1.608, 2.746, 8.124], [-3.213, 5.535, 8.161], [-4.776, 2.75, 8.228], [3.152, 5.536, 9.911], [-1.63, 2.819, 9.928], [-1.587, 8.264, 9.982], [1.668, 2.707, 10.072], [0.024, 5.557, 10.087], [-3.233, 5.598, 10.148], [-4.771, 2.686, 10.256], [-1.628, 0.948, 10.52], [-1.619, 6.437, 10.614], [0.028, 3.653, 10.589], [3.144, 3.791, 10.786], [-3.154, 3.742, 10.793], [-6.41, 3.627, 10.802], [1.643, 6.325, 10.821], [-1.538, 1.194, 12.265], [-0.079, 3.294, 12.308], [2.32, 5.03, 12.564], [-7.071, 3.326, 12.743], [-2.475, 3.964, 12.779], [-1.607, 6.407, 13.454], [-3.337, 1.761, 13.637], [1.718, 2.761, 13.669], [-3.926, 5.924, 13.929], [0.714, 6.885, 13.969], [-0.831, 2.263, 14.448], [4.781, 5.468, 14.648], [-0.026, 4.578, 14.664], [-4.794, 3.645, 14.777], [2.378, 5.024, 15.472], [-2.408, 4.104, 15.576], [-7.192, 3.188, 15.574], [1.552, 2.744, 16.159], [-3.183, 1.777, 16.148], [-1.61, 6.408, 16.035], [-0.814, 2.266, 16.939], [0.784, 6.872, 16.792], [-4.005, 5.935, 16.77], [-0.02, 4.596, 17.551], [-4.803, 3.644, 17.569], [4.768, 5.453, 17.516], [2.377, 5.026, 18.15], [-2.42, 4.111, 18.166], [-7.179, 3.176, 18.19], [-3.2, 1.804, 18.909], [-1.614, 6.402, 18.892], [1.57, 2.731, 18.887], [0.776, 6.877, 19.657], [-4.008, 5.919, 19.612], [-0.811, 2.292, 19.673]]}, "structure_relaxed_in_r2scan": {"lattice_angstrom": [[6.377, 5.523, 0.0], [-7.971, 2.761, 0.0], [-3.589, -2.481, 35.677]], "species": ["Si", "Si", "Si", "Ti", "Ti", "Ti", "Si", "Si", "Si", "Si", "Si", "Si", "Ti", "Ti", "Ti", "Ga", "N", "Ga", "N", "N", "Ga", "Ga", "Ga", "N", "N", "N", "N", "Ga", "Ga", "Ga", "Ga", "N", "Ga", "Ga", "N", "N", "N", "N", "N", "N", "Ga", "Ga", "Ga", "Ga", "Ga", "Ga", "Ga", "Ga", "Ga", "Ga", "N", "N", "N", "N", "N", "N", "N", "Ga", "Ga", "Ga", "Ga", "Ga", "Ga", "Ga", "N", "N", "N", "N", "N", "N", "N", "Ga", "Ga", "Ga", "Ga", "Ga", "Ga", "Ga", "N", "N", "N", "N", "N", "N", "N", "Ga", "Ga", "Ga", "Ga", "Ga", "Ga", "Ga", "N", "N", "N", "N", "N", "N", "N", "Ga", "Ga", "Ga", "Ga", "Ga", "Ga", "Ga", "N", "N", "N", "N", "N", "N", "N", "Ga", "Ga", "Ga", "Ga", "Ga", "Ga", "Ga", "N", "N", "N", "N", "N", "N", "N", "Ga", "Ga", "Ga", "Ga", "Ga", "Ti", "Ga", "N", "N", "N", "N", "N", "N", "N", "Si", "Si", "Ti", "Ti", "Ti", "Si", "Si", "Si", "Si", "Si", "Si", "Ti", "Ti", "Ti", "Si", "Si", "Si", "Si", "Si", "Si", "Ti", "Ti", "Ti", "Si", "Si", "Si", "Si", "Si", "Si", "Ti", "Ti", "Ti", "Si", "Si", "Si"], "cartesian_positions_angstrom": [[-2.802, 1.551, -15.381], [-1.23, 6.107, -15.345], [1.988, 2.487, -15.624], [1.173, 6.583, -14.584], [-0.404, 2.033, -14.649], [-3.58, 5.589, -14.475], [5.132, 5.213, -14.089], [0.414, 4.432, -13.224], [-7.012, 2.893, -13.234], [-4.364, 3.141, -13.258], [-1.907, 3.758, -13.208], [2.857, 4.786, -13.238], [-2.571, 1.449, -12.706], [-1.402, 6.172, -12.627], [2.031, 2.373, -13.148], [-7.867, 2.823, -10.818], [-1.592, 0.96, -10.264], [-3.34, 5.462, -10.85], [-1.6, 6.416, -10.285], [-6.338, 3.655, -9.985], [-4.738, 2.784, -10.74], [-1.589, 2.938, -10.701], [3.145, 5.404, -10.708], [1.628, 6.455, -10.041], [0.002, 3.677, -9.929], [-3.206, 3.718, -9.976], [3.188, 3.656, -9.961], [0.143, 5.433, -10.72], [1.553, 2.764, -10.67], [-3.2, 3.695, -8.063], [1.596, 6.458, -8.092], [-0.016, 5.548, -7.476], [3.195, 3.673, -8.05], [-0.001, 3.679, -8.024], [1.598, 2.755, -7.416], [-4.782, 2.76, -7.425], [-0.03, -0.014, -7.528], [3.198, 5.538, -7.477], [-1.606, 2.742, -7.457], [-3.161, 5.536, -7.453], [-1.606, 0.934, -8.183], [-1.604, 6.433, -8.205], [-6.369, 3.676, -8.072], [-4.785, 2.761, -5.49], [-3.175, 5.53, -5.504], [-1.6, 2.75, -5.505], [-0.009, 5.537, -5.514], [-0.015, -0.006, -5.543], [1.595, 2.759, -5.482], [3.193, 5.53, -5.516], [-6.392, 3.673, -4.871], [3.195, 3.687, -4.87], [-3.187, 3.686, -4.867], [-1.592, 6.454, -4.868], [-1.592, 0.916, -4.87], [-0.008, 3.69, -4.874], [1.595, 6.438, -4.869], [-6.377, 3.682, -2.917], [3.188, 3.682, -2.917], [-3.188, 3.682, -2.917], [-1.594, 6.443, -2.917], [-1.594, 0.92, -2.917], [0.0, 3.682, -2.917], [1.594, 6.443, -2.917], [-4.783, 2.761, -2.277], [-3.188, 5.522, -2.277], [-1.594, 2.761, -2.277], [0.0, 5.522, -2.277], [0.0, 0.0, -2.277], [1.594, 2.761, -2.277], [3.188, 5.522, -2.277], [-4.783, 2.761, -0.32], [-3.188, 5.522, -0.32], [-1.594, 2.761, -0.32], [0.0, 5.522, -0.32], [0.0, 0.0, -0.32], [1.594, 2.761, -0.32], [3.188, 5.522, -0.32], [-6.377, 3.682, 0.32], [3.188, 3.682, 0.32], [-3.188, 3.682, 0.32], [-1.594, 6.443, 0.32], [-1.594, 0.92, 0.32], [0.0, 3.682, 0.32], [1.594, 6.443, 0.32], [-6.377, 3.682, 2.277], [3.188, 3.682, 2.277], [-3.188, 3.682, 2.277], [-1.594, 6.443, 2.277], [-1.594, 0.92, 2.277], [0.0, 3.682, 2.277], [1.594, 6.443, 2.277], [-4.783, 2.761, 2.917], [-3.188, 5.522, 2.917], [-1.594, 2.761, 2.917], [0.0, 5.522, 2.917], [0.0, 0.0, 2.917], [1.594, 2.761, 2.917], [3.188, 5.522, 2.917], [-4.783, 2.761, 4.862], [-3.188, 5.52, 4.87], [-1.595, 2.767, 4.872], [0.0, 5.521, 4.873], [0.008, -0.008, 4.874], [1.594, 2.751, 4.868], [3.185, 5.523, 4.868], [-6.367, 3.674, 5.52], [3.187, 3.677, 5.499], [-3.198, 3.682, 5.52], [-1.597, 6.434, 5.519], [-1.59, 0.921, 5.484], [0.008, 3.678, 5.508], [1.592, 6.451, 5.507], [-1.587, 0.924, 7.422], [3.174, 3.671, 7.444], [0.023, 3.681, 7.461], [1.585, 6.461, 7.462], [-3.227, 3.674, 7.476], [-6.348, 3.662, 7.482], [-1.591, 6.424, 7.483], [3.191, 5.523, 8.027], [-1.603, 2.774, 8.042], [-7.969, 2.767, 8.061], [0.016, 5.514, 8.1], [1.605, 2.737, 8.117], [-3.212, 5.52, 8.134], [-4.778, 2.742, 8.213], [3.152, 5.527, 9.948], [-1.626, 2.807, 9.955], [-1.59, 8.268, 9.996], [1.665, 2.699, 10.091], [0.038, 5.544, 10.08], [-3.231, 5.592, 10.145], [-4.771, 2.681, 10.276], [-1.624, 0.947, 10.545], [-1.621, 6.421, 10.511], [0.028, 3.645, 10.589], [3.161, 3.764, 10.738], [-3.151, 3.741, 10.782], [-6.41, 3.619, 10.802], [1.638, 6.329, 10.811], [-1.528, 1.156, 12.319], [-0.105, 3.365, 12.344], [2.328, 5.084, 12.69], [-7.044, 3.345, 12.75], [-2.516, 3.984, 12.762], [-1.617, 6.436, 13.423], [-3.341, 1.819, 13.653], [1.712, 2.773, 13.66], [-3.932, 5.933, 14.026], [0.709, 6.923, 14.073], [-0.84, 2.286, 14.452], [4.77, 5.481, 14.717], [-0.027, 4.606, 14.728], [-4.801, 3.674, 14.889], [2.366, 5.055, 15.515], [-2.396, 4.107, 15.641], [-7.205, 3.217, 15.635], [1.531, 2.772, 16.211], [-3.17, 1.8, 16.203], [-1.611, 6.429, 16.009], [-0.821, 2.282, 16.992], [0.786, 6.892, 16.854], [-4.02, 5.955, 16.816], [-0.015, 4.615, 17.627], [-4.807, 3.664, 17.657], [4.777, 5.46, 17.562], [2.381, 5.051, 18.22], [-2.406, 4.133, 18.234], [-7.188, 3.179, 18.263], [-3.193, 1.838, 18.998], [-1.627, 6.416, 19.039], [1.572, 2.744, 18.966], [0.784, 6.869, 19.713], [-4.013, 5.899, 19.659], [-0.82, 2.339, 19.71]]}}], "notes_on_the_results": {"notes": ["in cell 2 one or more of the contact's atoms have at least four N neighbours, as in their nitride, which the mixed layer's thickness can miss; the barrier is that of this reacted interface", "in cell 1 the two interfaces together hold much more N than the semiconductor's formula gives, as the search could add and remove atoms; a real contact with less N to draw on could have another barrier", "the search could add or remove atoms at the chemical potentials given, as if from a reservoir, and the interface energy includes what that gained; had the two crystals been their only source, with pure elements left over, the same cells would give 1.85 J/m², or less if those elements reacted in turn"]}, "run_times": ["structure search with the learned potential PET-MAD, 3 runs (154 to 179 atoms): 691 to 726 s each on 16 vCPUs (AMD EPYC, Intel Xeon).", "r²SCAN relaxation in our DFT code, 2 runs (176 to 179 atoms): 220 s each on 16 vCPUs (AMD EPYC).", "r²SCAN single point in our DFT code (179 atoms): 902 s on 16 vCPUs (AMD EPYC).", "r²SCAN single point in our DFT code (176 atoms): 237 s on 16 vCPUs (Intel Xeon)."]}